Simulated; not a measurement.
{"formula": "AgZn2MnSe4", "space_group": "I-42m", "property": "magnetic moments under pressure", "method": {"name": "r²SCAN, from cells of slightly less and more volume with the shape and atoms relaxed, at 0 K", "program": "dft", "known_error": "In our tests of r²SCAN on three strongly magnetic metals, the net moment's fall with pressure was within 12% of the measured one in two of them, but three times too small in YFe₂, and in 29 crystals whose d ln m/d ln V was 1 or more, another meta-GGA found no magnetic order in half, and typically differed by a factor of two in the rest."}, "notes": ["The remaining notes are on the crystal's structure and ground state.", "Without a U, r²SCAN can turn an insulating sulfide or selenide with moments into a metal, as r²SCAN did GaV₄S₈ in our tests, though most such metals had no gap in HSE06 either.", "r²SCAN can give a metal moments that are too large, or that the real one lacks, and can choose the wrong order."], "caution": "The crystal's structure or ground state is in some doubt; see the notes after the results.", "values": {"log_moment_slope_with_log_volume": 0.47, "hydrostatic_bulk_modulus_GPa": 58.4}, "structure": {"cell": {"a": 5.656, "c": 11.928}, "sites": [["Ag", "2a", 0, 0, 0], ["Zn", "4d", 0, 0.5, 0.25], ["Mn", "2b", 0, 0, 0.5], ["Se", "8i", 0.2391, 0.2391, 0.3685]], "relaxed_in": "r²SCAN", "starting_structure": "a calculated one from the Alexandria database"}, "ground_state": {"method": "r²SCAN", "program": "dft", "energy_above_hull_meV_per_atom": 58, "magnetic_order": "ferromagnetic"}, "notes_on_the_results": {"notes": ["With 2% less and more volume (steps of 0.02 in ln V), and the shape and atoms relaxed, in the same magnetic order, the pressure changes by +1.22 and −1.12 GPa, which is a bulk modulus of 58.4 GPa. Each 1% of volume changes a by 0.39% and c by 0.22%.", "The integral of the spin density's size, which is 0.63 μB per atom, changes by −0.94% when squeezed and by +0.93% when stretched, so d ln m/d ln V is 0.47. The net moment doesn't change.", "The remaining notes are on the crystal's structure and ground state.", "The Mn ions lie on a symmetry axis and, by a rough count from the net moment, may have their d level partly filled. Uniform strains that split it led to no clearly lower state, but no run started from a Jahn–Teller distortion that alternates from ion to ion. So r²SCAN could have missed a gap that needs such a distortion, or an order of the orbitals or charges."]}, "run_times": {"this_property": ["r²SCAN relaxation in a fixed cell, 5 runs (8 atoms, 600 k-points, spin-polarised): from 18 s to 81 s (both of those: 2 steps) on 16 vCPUs, summing to 3.1 min."]}}